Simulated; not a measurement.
{"formula": "C8H9N3O2", "space_group": "P-1", "property": "band gap under pressure", "method": {"name": "r²SCAN+rVV10, from cells of slightly less and more volume with the shape and atoms relaxed, at 0 K", "program": "dft", "known_error": "In our tests of r²SCAN on nine mostly stiff crystals without moments, the gap's dE/d ln V was on average 1.0 eV from the measured one and its dE/dP 7 meV per GPa, though a soft crystal's error per GPa can be many times that."}, "notes": ["Its molecules, chains or layers are only weakly bound to one another, so the modulus, and any slope per GPa, is rough.", "The remaining notes are on the crystal's structure and ground state.", "In a crystal of molecules, the gap in r²SCAN+rVV10 was typically 35 to 45% narrower than by G₀W₀ in our tests."], "caution": "Some of these results are doubtful; see the notes after them.", "structure": {"cell": {"a": 3.763, "b": 8.818, "c": 12.5, "alpha": 70.06, "beta": 81.5, "gamma": 78.68}, "sites": [["C", "2i", 0.0115, 0.1913, 0.2082], ["C", "2i", 0.0389, 0.9143, 0.6835], ["C", "2i", 0.1439, 0.0152, 0.8164], ["C", "2i", 0.2323, 0.1362, 0.8531], ["C", "2i", 0.2364, 0.189, 0.6235], ["C", "2i", 0.3136, 0.2762, 0.7691], ["C", "2i", 0.3415, 0.3455, 0.4301], ["C", "2i", 0.4018, 0.3937, 0.9051], ["H", "2i", 0.0156, 0.9091, 0.6001], ["H", "2i", 0.0931, 0.31, 0.185], ["H", "2i", 0.1376, 0.4512, 0.4314], ["H", "2i", 0.1368, 0.3756, 0.9524], ["H", "2i", 0.2249, 0.1179, 0.9434], ["H", "2i", 0.3589, 0.3231, 0.3492], ["H", "2i", 0.3942, 0.7077, 0.0528], ["H", "2i", 0.3967, 0.6355, 0.5547], ["H", "2i", 0.4692, 0.5095, 0.9025], ["O", "2i", 0.2366, 0.199, 0.5153], ["O", "2i", 0.3947, 0.4062, 0.7884], ["N", "2i", 0.0533, 0.8691, 0.8735], ["N", "2i", 0.1388, 0.0479, 0.699], ["N", "2i", 0.3229, 0.3013, 0.6551]], "relaxed_in": "r²SCAN+rVV10", "starting_structure": "a measured one from the Crystallography Open Database"}, "values": {"gap_slope_with_pressure_meV_per_GPa": -43.3, "gap_slope_with_log_volume_eV": 0.58, "least_direct_gap_slope_with_log_volume_eV": 0.78, "hydrostatic_bulk_modulus_GPa": 13.3}, "ground_state": {"method": "r²SCAN+rVV10", "program": "dft", "energy_above_hull_meV_per_atom": 256, "band_gap_eV": 3.49, "magnetic_order": "none"}, "notes_on_the_results": {"notes": ["With 2% less and more volume (steps of 0.02 in ln V), and the shape and atoms relaxed, the pressure changes by +0.29 and −0.24 GPa, which is a bulk modulus of 13.3 GPa. Each 1% of volume changes a by 0.55%, b by 0.27% and c by 0.21%, and the angles too.", "The r²SCAN+rVV10 gap changes by −12 meV when squeezed and by +11 meV when stretched, so dE/d ln V is 0.58 eV and dE/dP is −43.3 meV per GPa.", "The least direct gap changes by −16 meV when squeezed and by +15 meV when stretched, so its dE/d ln V is 0.78 eV and its dE/dP is −58.8 meV per GPa.", "A slope of under 1 eV in the volume is within the method's error, so even its sign is unsure."]}, "run_times": {"this_property": ["r²SCAN+rVV10 relaxation in a fixed cell, 11 runs (44 atoms, 120 k-points): from 22 s (3 steps) to 2.2 min (9 steps) on 16 vCPUs (Intel Xeon), summing to 13 min.", "r²SCAN+rVV10 single point with band energies, 3 runs (44 atoms, 30 k-points, bands at 56 k-points): 6 to 11 s each on 16 vCPUs, summing to 28 s.", "Together these used 3.6 vCPU-hours."]}}